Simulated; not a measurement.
{"formula": "Rb2CeAc2O6", "space_group": "C2/m", "property": "relaxed structure and formation energy", "method": {"name": "r²SCAN", "program": "dft", "known_error": "On oxides and halides in our tests, it missed measured formation enthalpies by 0.07 eV per atom and volumes by 1% on average."}, "notes": ["A learned potential took the relaxation's first steps, and DFT finished it. No distortion of lower symmetry was looked for, except any that an order of spins or orbitals brings, so the crystal may be unstable against one.", "The values with spin–orbit coupling rest on a further run, with no atom moved. All the others leave it out.", "The hull is built from a list of measured and predicted phases of these elements, in the same method. Most of those were relaxed by a learned potential and then loosely by DFT, which in a few left the potential's cell as it was.", "A label such as O1 counts that element's sites, in the structure's order.", "The formation energy is relative to bcc Rb, fcc Ce, fcc Ac and O₂ molecules.", "Our list of phases has no other structure of this formula, so none was compared.", "Actinium has no stable isotope, so this crystal is radioactive.", "The gap in r²SCAN is typically 20 to 30% too narrow, by our tests.", "With spin–orbit coupling a gap in r²SCAN is usually too narrow, so it needn't be nearer the real one than the gap without."], "structure": {"cell": {"a": 6.566, "b": 11.241, "c": 6.908, "beta": 106.5}, "sites": [["Rb", "4g", 0, 0.1617, 0], ["Ce", "2c", 0, 0, 0.5], ["Ac", "4h", 0, 0.3355, 0.5], ["O", "4i", 0.2406, 0, 0.3271], ["O", "8j", 0.2011, 0.1592, 0.6668]], "relaxed_in": "r²SCAN", "before_relaxation": {"source": "a calculated one from the Alexandria database", "space_group": "C2/m", "cell": {"a": 6.574, "b": 11.307, "c": 6.987, "beta": 106.11}, "sites": [["Rb", "4g", 0, 0.1611, 0], ["Ce", "2c", 0, 0, 0.5], ["Ac", "4h", 0, 0.335, 0.5], ["O", "4i", 0.2432, 0, 0.3294], ["O", "8j", 0.2009, 0.1595, 0.6655]]}}, "values": {"formation_energy_eV_per_atom": -2.968, "energy_above_hull_meV_per_atom": 67, "cohesive_energy_eV_per_atom": 5.66, "band_gap_eV": 2.57, "gap_is_direct": true, "least_direct_gap_eV": 2.57, "density_g_per_cm3": 5.85, "volume_Å3_per_atom": 22.22, "magnetic_order": "none", "formation_energy_with_spin_orbit_eV_per_atom": -2.969, "band_gap_with_spin_orbit_eV": 2.32, "least_direct_gap_with_spin_orbit_eV": 2.32, "dimensions_of_bonding": 3, "is_polar": false, "nearest_neighbours_Å": {"Ce–O": 2.23, "Ac–O": 2.48, "Rb–O": 2.96}, "neighbours": {"Rb": "6 O (2 at 2.96, 2 at 2.98 and 2 at 3.26 Å)", "Ce": "6 O (2 at 2.23 and 4 at 2.33 Å) [CeO₆ octahedron, angles 79 to 101°]", "Ac": "6 O (2 at 2.48, 2 at 2.54 and 2 at 2.57 Å) [AcO₆ octahedron, angles 72 to 106°]", "O1": "1 Ce at 2.23 Å, 2 Ac at 2.57 Å and 2 Rb at 2.98 Å", "O2": "1 Ce at 2.33 Å, 2 Ac at 2.48 and 2.54 Å and 2 Rb at 2.96 and 3.26 Å"}, "shortest_distances_of_other_pairs_Å": {"Rb–Rb": 3.64, "Ac–Ac": 3.7, "Ce–Ac": 3.77, "Rb–Ce": 3.9, "Rb–Ac": 3.97}, "lowest_mixture_of_other_formulas": [{"formula": "Rb2CeO3", "space_group": "C2/m", "share_of_atoms": 0.545, "formation_energy_eV_per_atom": -2.564, "structure_is_from": "the Materials Project"}, {"formula": "Ac2O3", "space_group": "P-3m1", "share_of_atoms": 0.455, "formation_energy_eV_per_atom": -3.6, "structure_is_from": "the Materials Project"}], "energy_above_that_mixture_meV_per_atom": 67}, "notes_on_the_results": {"notes": ["Through its 6 O, Ce shares edges with 6 Ac. Through its 6 O, Ac shares edges with 3 Ce and 3 Ac. That count leaves out Rb.", "No moments survive from a start with parallel spins.", "The band gap is direct, at the zone-boundary point k = (0, 1, 0). The conduction bands are as low at the zone-boundary point k = (0.5, 0.5, −0.5), to within 0.01 eV. Here k is in the reciprocal axes of the conventional cell."]}, "run_times": {"relaxation_and_ground_state": ["The learned potential PET-MAD, first guess at the structure, which DFT may not use (11 atoms): 12 s on 4 vCPUs (AMD EPYC).", "r²SCAN single point, 3 runs (11 atoms): from 16 s (3×3×3 k-mesh) to 53 s (180 k-points) on 4 vCPUs (Intel Xeon), summing to 1.9 min.", "r²SCAN relaxation (11 atoms, 36 k-points, 7 steps): 1.7 min on 4 vCPUs (Intel Xeon).", "r²SCAN single point with band energies (11 atoms, 36 k-points, bands at 108 k-points): 19 s on 16 vCPUs (Intel Xeon).", "r²SCAN single point with band energies (11 atoms, 36 k-points, bands at 42 k-points): 36 s on 4 vCPUs (Intel Xeon).", "r²SCAN+SOC single point with band energies, 2 runs (11 atoms, 3×3×3 k-mesh): 32 s (bands at 10 k-points) and 2.7 min (with a search for the band edges over many further k-points) on 16 vCPUs (Intel Xeon).", "Together these used 74 vCPU-minutes."]}}